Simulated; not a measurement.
{"material": "amorphous SiO₂/largely crystalline HfO₂ with an oxide layer of 75% Th and 25% Mo", "family": "dipole layers between amorphous silica and largely crystalline hafnia", "design": {"dopant": "Mo", "codopant": "Th", "share": 75}, "added_cations_1e14_per_cm2": {"Mo": 1.81, "Th": 5.44}, "method": "Learned potentials made this structure. NEP89 quenched the two films, and PET-MAD relaxed them, and then, with every mass set to 25 u, melted the middle of the stack at 5000 K, held it at 3200 K for 4.5 ps, cooled it to 1400 K in 9 ps and then to 100 K, and relaxed it. r²SCAN at 500 eV (PAW, Γ point, dipole correction) then relaxed it for up to 12 steps, towards 0.12 eV/Å. Atoms tagged 0 stayed where the potentials put them, and those tagged 2 moved as one body. The undoped stacks' and crystalline oxides' values were calculated beforehand in the DFT code, with the same PAW files. A threshold shift is the vacuum step of a blank, which is the same stack with a layer of HfO₂, less this stack's.", "check_against_measurements": "This method missed its check: for six elements, differences between mean shifts were 0.32 V off, where 0.25 was allowed and predicting no change gives 0.44. That supports a large change's direction, and not its size. The other quantities are unchecked. No measured shift was compared for Mo. No measured shift was compared for Th.", "limits": "There is no silicon channel, gate metal or fixed charge, and the layer was put at the interface by hand. The potentials have no explicit long-range electrostatics. PET-MAD's energies favour large dipoles more than r²SCAN's do, so it probably exaggerates differences between layers. The slab's free faces can set its gap. The melt's height is fixed by an assumed volume for each oxide, which the added thickness mostly repeats.", "note": "This is one small glass. Its step scatters from glass to glass by 0.6 to 1.2 V, depending on the layer, so only the mean of many is a prediction. A state's shares are as the DFT code divides it among the atoms, and another division would give other shares.", "zero_of_the_shifts": "The blank only adds HfO₂ to HfO₂, which should shift nothing, yet its vacuum step lies 0.26 ± 0.05 V from that of the stack with no layer, for an unknown cause. So the zero of these shifts is unsure by about that much, and those from the blank were mostly more negative than the measured ones.", "threshold_shift_of_all_cells_V": {"mean": -0.302, "standard_error": 0.068, "cells": 125, "mean_from_the_stack_with_no_layer": -0.033}, "r2SCAN": {"vacuum_step_hafnia_less_silica_eV": 0.021, "slab_gap_eV": 2.707, "highest_filled_state_shares": {"O": 0.94, "Si": 0.01, "Hf": 0.02, "Th": 0.04, "Mo": 0.0}, "lowest_empty_state_shares": {"O": 0.4, "Si": 0.0, "Hf": 0.01, "Th": 0.04, "Mo": 0.55}, "threshold_shift_V": -0.795, "largest_force_left_eV_per_angstrom": 0.227, "dopants": {"Mo": {"effective_coordination_number": 3.87, "oxygen_bond_angstrom": 1.782, "share_of_its_oxygens_on_Si": 0.12, "share_of_its_oxygens_on_Hf": 0.25}, "Th": {"effective_coordination_number": 5.71, "oxygen_bond_angstrom": 2.336, "share_of_its_oxygens_on_Si": 0.22, "share_of_its_oxygens_on_Hf": 0.67}}, "Si_O_Si_bridges": 43, "oxygens_on_one_Si": 10, "O_O_bonds": 0}, "structure_from_the_learned_potentials": {"cell_angstrom": [10.5, 10.5, 30.0], "elements": "O O O O O O Si O O O O Si O Si O O O O O O Si Si O O O Si O O Si Si O O Si O O O Si Si O O O Si O Si O Si O O O O O Si Si Si O O Si Si O Si O Si O Si O O O Si O O O Si O O O Hf O O O Hf Hf Hf O O O Hf Hf O O O O O O O O O O O Hf O O Hf O Hf O Hf O O Hf Hf O O Hf O O Hf Hf Hf O O O O O Hf Hf Hf O O O O O O Hf O O O Hf Hf O O Hf Hf O O Th Mo O Th Th O O O O O O Mo O O O O Th O O O Th O O O O Th", "tags": "10001101011011010100010001101011110100110100101110011000110110110010001012112222121121221212222111111221211221212112211222212111121221121112221211111111111111111111111111", "positions_angstrom": [[10.38, 4.982, 12.397], [0.661, 9.747, 8.214], [6.392, 0.08, 5.949], [7.056, 6.276, 7.839], [9.27, 0.791, 11.745], [6.524, 4.363, 9.629], [3.548, 4.322, 8.46], [1.041, 0.87, 13.359], [1.014, 5.761, 5.591], [2.4, 8.581, 10.085], [3.488, 8.795, 12.591], [2.032, 4.522, 5.89], [4.699, 9.787, 14.806], [6.55, 9.526, 9.964], [0.21, 8.219, 6.096], [8.741, 2.064, 9.491], [8.786, 9.761, 6.938], [3.997, 5.282, 9.711], [6.623, 9.384, 8.363], [3.448, 2.837, 9.108], [7.683, 5.137, 8.77], [3.642, 8.819, 11.064], [4.848, 4.446, 7.491], [6.923, 8.059, 6.013], [3.56, 4.6, 5.238], [10.339, 6.051, 9.562], [4.916, 4.099, 11.886], [0.083, 6.417, 8.002], [1.684, 9.94, 9.451], [8.781, 2.547, 7.963], [7.476, 8.484, 10.758], [2.356, 4.43, 12.143], [0.758, 7.22, 15.181], [0.95, 5.551, 15.252], [0.452, 0.403, 5.835], [0.6, 2.64, 11.526], [10.4, 6.648, 6.392], [6.131, 1.59, 6.516], [0.781, 4.749, 9.908], [8.469, 6.767, 12.442], [1.228, 3.154, 5.441], [0.945, 4.198, 11.42], [7.602, 1.926, 7.075], [0.953, 1.858, 6.402], [0.102, 7.075, 10.809], [5.069, 4.354, 5.884], [8.764, 5.743, 9.788], [4.991, 9.166, 10.348], [7.584, 2.8, 11.744], [2.431, 1.623, 7.011], [10.278, 2.245, 7.456], [0.369, 1.071, 11.906], [8.106, 1.528, 10.871], [3.51, 1.493, 8.204], [5.62, 2.829, 5.564], [5.017, 1.381, 7.67], [7.074, 7.37, 11.892], [3.765, 4.464, 13.018], [8.871, 6.285, 5.906], [5.37, 4.993, 10.606], [1.048, 0.191, 10.71], [7.275, 6.494, 6.247], [6.04, 6.37, 11.108], [10.084, 6.634, 12.332], [2.263, 4.556, 7.502], [8.531, 4.134, 7.831], [6.898, 0.517, 10.475], [10.399, 9.663, 6.768], [6.222, 5.468, 5.492], [3.064, 0.186, 9.013], [0.438, 7.346, 13.455], [7.186, 9.444, 6.828], [4.362, 9.225, 20.407], [3.967, 10.214, 24.75], [4.026, 6.702, 21.056], [9.352, 7.795, 20.652], [9.203, 2.567, 22.748], [7.463, 7.774, 24.704], [7.469, 10.216, 24.752], [5.714, 3.815, 24.332], [5.438, 2.65, 20.401], [7.466, 1.156, 23.227], [5.798, 1.016, 19.222], [7.66, 1.254, 21.094], [3.965, 2.521, 24.699], [0.529, 8.853, 18.132], [3.969, 6.401, 23.226], [9.216, 0.037, 22.938], [1.016, 7.286, 16.966], [3.964, 4.964, 24.758], [0.429, 8.977, 20.261], [2.209, 2.561, 22.747], [0.47, 4.96, 24.762], [9.211, 7.815, 22.747], [5.718, 0.038, 22.935], [7.152, 3.748, 20.779], [9.493, 7.395, 18.669], [10.365, 3.489, 16.597], [2.215, 2.496, 20.485], [7.574, 9.038, 20.37], [1.147, 3.451, 19.03], [5.719, 9.066, 24.324], [5.712, 2.564, 22.744], [4.019, 5.395, 19.217], [7.464, 4.965, 24.762], [9.055, 2.87, 20.704], [2.08, 2.055, 16.024], [0.46, 2.518, 24.703], [9.213, 3.815, 24.337], [5.796, 7.939, 20.656], [5.718, 5.285, 22.942], [3.886, 1.324, 21.083], [7.466, 6.404, 23.232], [6.461, 9.501, 17.755], [6.824, 1.126, 13.803], [2.22, 9.063, 24.325], [0.47, 6.398, 23.23], [7.666, 0.257, 19.281], [7.351, 9.616, 15.377], [2.225, 7.81, 22.74], [7.459, 2.522, 24.705], [3.973, 7.771, 24.698], [9.218, 5.288, 22.95], [2.218, 7.788, 20.551], [3.966, 1.152, 23.225], [7.337, 5.198, 19.345], [0.46, 6.64, 21.177], [5.714, 7.368, 15.809], [1.817, 0.825, 19.271], [0.475, 7.769, 24.697], [4.015, 0.195, 17.008], [2.218, 5.283, 22.94], [9.217, 9.067, 24.33], [2.486, 8.884, 18.799], [7.543, 6.546, 21.019], [0.468, 10.21, 24.756], [4.614, 7.696, 14.228], [3.729, 0.135, 19.056], [3.448, 4.8, 17.377], [2.214, 0.035, 22.936], [0.465, 1.15, 23.229], [2.216, 3.814, 24.332], [8.774, 1.998, 18.913], [5.719, 7.813, 22.74], [0.269, 1.627, 17.798], [5.944, 10.297, 16.152], [3.793, 3.975, 20.639], [7.778, 7.546, 16.628], [4.253, 2.954, 16.716], [5.751, 6.637, 19.077], [8.113, 5.512, 17.502], [9.206, 2.742, 14.214], [9.636, 7.62, 15.53], [6.213, 7.956, 13.098], [6.242, 1.514, 16.35], [7.498, 2.674, 13.64], [3.705, 2.291, 18.737], [0.351, 1.884, 21.126], [3.447, 3.467, 14.257], [2.153, 6.235, 19.277], [2.412, 10.362, 15.056], [6.49, 3.787, 14.496], [2.21, 8.152, 14.979], [4.028, 5.954, 13.54], [0.251, 5.322, 17.977], [9.324, 10.086, 18.185], [5.694, 4.027, 18.751], [0.931, 10.171, 16.624], [9.314, 4.663, 19.746], [0.903, 3.485, 14.616]]}, "structure_after_r2SCAN": {"cell_angstrom": [10.5, 10.5, 30.0], "elements": "O O O O O O Si O O O O Si O Si O O O O O O Si Si O O O Si O O Si Si O O Si O O O Si Si O O O Si O Si O Si O O O O O Si Si Si O O Si Si O Si O Si O Si O O O Si O O O Si O O O Hf O O O Hf Hf Hf O O O Hf Hf O O O O O O O O O O O Hf O O Hf O Hf O Hf O O Hf Hf O O Hf O O Hf Hf Hf O O O O O Hf Hf Hf O O O O O O Hf O O O Hf Hf O O Hf Hf O O Th Mo O Th Th O O O O O O Mo O O O O Th O O O Th O O O O Th", "tags": "10001101011011010100010001101011110100110100101110011000110110110010001012112222121121221212222111111221211221212112211222212111121221121112221211111111111111111111111111", "positions_angstrom": [[10.36, 4.986, 12.347], [0.661, 9.747, 8.214], [6.392, 0.08, 5.949], [7.056, 6.276, 7.839], [9.226, 0.703, 11.658], [6.512, 4.342, 9.587], [3.548, 4.322, 8.46], [0.978, 0.911, 13.262], [1.014, 5.761, 5.591], [2.377, 8.497, 9.916], [3.352, 8.491, 12.438], [2.032, 4.522, 5.89], [4.515, 9.754, 14.526], [6.508, 9.482, 9.968], [0.21, 8.219, 6.096], [8.728, 1.983, 9.445], [8.786, 9.761, 6.938], [3.99, 5.288, 9.701], [6.623, 9.384, 8.363], [3.448, 2.837, 9.108], [7.683, 5.137, 8.77], [3.603, 8.625, 10.936], [4.848, 4.446, 7.491], [6.923, 8.059, 6.013], [3.56, 4.6, 5.238], [10.332, 6.074, 9.568], [4.878, 3.973, 11.808], [0.083, 6.417, 8.002], [1.696, 9.915, 9.427], [8.781, 2.547, 7.963], [7.412, 8.438, 10.776], [2.31, 4.268, 12.137], [0.735, 7.1, 15.174], [0.924, 5.448, 15.132], [0.452, 0.403, 5.835], [0.461, 2.628, 11.378], [10.4, 6.648, 6.392], [6.131, 1.59, 6.516], [0.805, 4.793, 9.889], [8.422, 6.738, 12.45], [1.228, 3.154, 5.441], [0.902, 4.171, 11.377], [7.602, 1.926, 7.075], [0.953, 1.858, 6.402], [0.054, 7.11, 10.807], [5.069, 4.354, 5.884], [8.763, 5.737, 9.783], [4.946, 9.1, 10.288], [7.574, 2.789, 11.624], [2.431, 1.623, 7.011], [10.278, 2.245, 7.456], [0.31, 1.058, 11.813], [8.063, 1.472, 10.817], [3.51, 1.493, 8.204], [5.62, 2.829, 5.564], [5.017, 1.381, 7.67], [7.007, 7.331, 11.925], [3.751, 4.295, 12.985], [8.871, 6.285, 5.906], [5.362, 4.938, 10.593], [1.069, 0.143, 10.698], [7.275, 6.494, 6.247], [6.029, 6.298, 11.109], [10.041, 6.638, 12.33], [2.263, 4.556, 7.502], [8.531, 4.134, 7.831], [6.831, 0.483, 10.454], [10.399, 9.663, 6.768], [6.222, 5.468, 5.492], [3.064, 0.186, 9.013], [0.386, 7.36, 13.451], [7.186, 9.444, 6.828], [4.568, 9.241, 19.991], [3.609, 10.006, 24.574], [3.678, 6.613, 20.865], [9.012, 7.616, 20.474], [8.845, 2.36, 22.572], [7.105, 7.566, 24.528], [7.111, 10.009, 24.576], [5.356, 3.607, 24.156], [5.117, 2.448, 20.259], [7.108, 0.949, 23.051], [5.524, 1.011, 18.902], [7.271, 1.058, 20.906], [3.606, 2.313, 24.523], [0.336, 8.731, 18.04], [3.611, 6.193, 23.05], [8.858, -0.171, 22.762], [0.998, 7.186, 16.913], [3.606, 4.756, 24.582], [0.106, 8.78, 20.18], [1.851, 2.353, 22.571], [0.111, 4.753, 24.586], [8.853, 7.607, 22.571], [5.36, -0.17, 22.759], [6.819, 3.558, 20.594], [9.347, 7.224, 18.491], [10.191, 3.388, 16.416], [1.859, 2.244, 20.298], [7.344, 8.816, 20.135], [0.761, 3.212, 18.89], [5.361, 8.858, 24.148], [5.354, 2.357, 22.568], [3.682, 5.203, 19.062], [7.106, 4.758, 24.586], [8.713, 2.663, 20.514], [1.875, 1.883, 15.872], [0.101, 2.311, 24.527], [8.855, 3.608, 24.161], [5.527, 7.71, 20.476], [5.36, 5.078, 22.766], [3.549, 1.078, 20.89], [7.108, 6.196, 23.056], [6.278, 9.407, 17.544], [6.705, 1.096, 13.612], [1.862, 8.855, 24.149], [0.112, 6.19, 23.054], [7.316, 0.064, 19.075], [7.274, 9.557, 15.178], [1.867, 7.602, 22.564], [7.101, 2.315, 24.529], [3.615, 7.564, 24.522], [8.859, 5.081, 22.774], [1.781, 7.474, 20.463], [3.608, 0.944, 23.049], [6.994, 4.994, 19.133], [0.076, 6.379, 21.008], [5.497, 7.574, 15.784], [1.438, 0.56, 19.013], [0.116, 7.561, 24.52], [3.784, 0.043, 16.819], [1.86, 5.075, 22.764], [8.859, 8.86, 24.154], [2.282, 8.661, 18.872], [7.237, 6.336, 20.813], [0.109, 10.002, 24.579], [4.396, 7.59, 14.177], [3.469, -0.054, 18.861], [3.09, 4.557, 17.26], [1.856, -0.173, 22.76], [0.107, 0.943, 23.053], [1.857, 3.607, 24.156], [8.463, 1.764, 18.729], [5.361, 7.606, 22.564], [-0.057, 1.452, 17.574], [5.785, 10.111, 15.889], [3.457, 3.774, 20.471], [7.672, 7.56, 16.569], [4.085, 2.733, 16.685], [5.408, 6.409, 18.913], [7.755, 5.477, 17.336], [9.152, 2.598, 14.063], [9.583, 7.426, 15.536], [6.084, 7.864, 13.093], [6.024, 1.335, 16.116], [7.442, 2.622, 13.512], [3.303, 2.076, 18.619], [-0.002, 1.641, 20.949], [3.442, 3.264, 14.186], [1.793, 5.952, 19.17], [2.26, 10.248, 14.957], [6.483, 3.782, 14.344], [2.257, 7.965, 14.923], [4.011, 5.775, 13.518], [0.022, 5.165, 17.836], [9.032, 9.855, 17.963], [5.342, 3.825, 18.559], [0.73, 9.979, 16.474], [8.96, 4.441, 19.511], [0.838, 3.381, 14.503]]}, "run_times": ["melt and quench of 2 cells with the learned potential PET-MAD, 64 runs (170 atoms): 2,316 to 6,025 s each on 4 vCPUs (AMD EPYC, Intel Xeon).", "r²SCAN relaxation, 127 runs (170 atoms): 137 to 1,621 s each on 16 vCPUs (AMD EPYC, Intel Xeon).", "HSE06 single point, 4 runs (170 atoms): 528 to 2,302 s each on 16 vCPUs (AMD EPYC, Intel Xeon)."]}